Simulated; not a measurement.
{"formula": "CaYNi", "space_group": "Cmcm", "property": "relaxed structure and formation energy", "method": {"name": "r²SCAN", "program": "dft", "known_error": "On alloys and other crystals with few anions or none in our tests, it missed measured formation enthalpies by 0.05 eV per atom and volumes by 1.5% on average. Its competing phases and elements may have used one too. Put on one zero, their energies agreed within 0.13 meV per atom in nine of ten, but about one magnetic run in fifty ended in another state."}, "notes": ["A learned potential took the relaxation's first steps, and DFT finished it. No distortion of lower symmetry was looked for, except any that an order of spins or orbitals brings, so the crystal may be unstable against one.", "The hull is built from a list of measured and predicted phases of these elements, in the same method. Most of those were relaxed by a learned potential and then loosely by DFT, which in a few left the potential's cell as it was.", "In our tests the cohesive energies of 22 transition metals missed by 0.4 eV per atom on average, and a compound carries its elements' errors in proportion.", "The states at the Fermi level are averaged over about 0.1 eV.", "Our list of phases has no other structure of this formula, so none was compared."], "structure": {"cell": {"a": 3.797, "b": 21.712, "c": 3.962}, "sites": [["Ca", "4c", 0, 0.1849, 0.25], ["Y", "4c", 0, 0.4327, 0.25], ["Ni", "4c", 0, 0.034, 0.25]], "relaxed_in": "r²SCAN", "before_relaxation": {"source": "a calculated one from the Alexandria database", "space_group": "Cmcm", "cell": {"a": 3.797, "b": 21.274, "c": 4.045}, "sites": [["Ca", "4c", 0, 0.185, 0.25], ["Y", "4c", 0, 0.432, 0.25], ["Ni", "4c", 0, 0.036, 0.25]]}}, "values": {"formation_energy_eV_per_atom": -0.223, "energy_above_hull_meV_per_atom": 26, "cohesive_energy_eV_per_atom": 3.84, "band_gap_eV": 0.0, "states_at_fermi_level_per_eV_per_atom": 0.71, "unenhanced_sommerfeld_coefficient_mJ_per_K2_per_mol_of_atoms": 1.68, "density_g_per_cm3": 3.82, "volume_Å3_per_atom": 27.22, "magnetic_order": "none", "dimensions_of_bonding": 3, "is_polar": false, "nearest_neighbours_Å": {"Ni–Ni": 2.47, "Y–Ni": 2.84, "Ca–Ni": 3.28}, "neighbours": {"Ca": "1 Ni at 3.28 Å, 4 Y at 3.75 Å and 8 Ca (2 at 3.80, 4 at 3.94 and 2 at 3.96 Å)", "Y": "6 Ni (4 at 2.84 and 2 at 2.91 Å), 2 Y at 3.53 Å and 4 Ca at 3.75 Å", "Ni": "2 Ni at 2.47 Å (107° apart), 6 Y (4 at 2.84 and 2 at 2.91 Å) and 1 Ca at 3.28 Å"}, "lowest_mixture_of_other_formulas": [{"formula": "YNi", "space_group": "Pnma", "share_of_atoms": 0.667, "formation_energy_eV_per_atom": -0.374, "structure_is_from": "the Materials Project"}, {"formula": "Ca", "share_of_atoms": 0.333}], "energy_above_that_mixture_meV_per_atom": 26}, "notes_on_the_results": {"notes": ["The formation energy is relative to fcc Ca, hcp Y (ferromagnetic in r²SCAN, unlike the real metal; the moments lower it by about 40 meV per atom) and ferromagnetic fcc Ni.", "The relaxed crystal is itself among the listed phases, one from Alexandria.", "No lower state came from starting with parallel spins."]}, "run_times": {"relaxation_and_ground_state": ["The learned potential PET-OMat, first guess at the structure, which DFT may not use (6 atoms): 9 s on 4 vCPUs (AMD EPYC).", "r²SCAN single point, 5 runs (6 atoms): from 6 s (243 k-points, light settings) to 29 s (60 k-points, spin-polarised) on 4 vCPUs, summing to 86 s.", "r²SCAN relaxation (6 atoms, 240 k-points, 6 steps): 24 s on 4 vCPUs (Intel Xeon 6975P-C).", "r²SCAN single point with band energies (6 atoms, 384 k-points, bands at 270 k-points): 18 s on 4 vCPUs (Intel Xeon Platinum 8559C).", "Together these used 9.1 vCPU-minutes."]}}